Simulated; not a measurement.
{"formula": "Pd3Ga2", "space_group": "I4/mmm", "property": "orbital make-up of the electronic states", "method": {"name": "r²SCAN, with Löwdin's projections of the states", "program": "our DFT code", "known_error": "In our tests on 61 crystals, our DFT code and VASP agreed within 0.05 eV on a centre and 1 point on a share nine times in ten, but another choice of orbitals often changes a share by 10 to 60% of itself, and typically moves a centre by 0.1 eV, or by 0.3 for an early metal's d and 0.7 for a metal's p."}, "notes": ["Our DFT code projects the states on free atoms' orbitals, made orthogonal by Löwdin's method, and our own script averages over energy, so counts and shares are approximate.", "A shell's centre is the mean energy of the middle 80% of its filled states, over all its element's atoms, and its marks are the means around their 10% and 90% points. Its count includes its share of the bonds, so a formally empty shell has one too.", "Energies are from the Fermi level, and states are counted down to −12 eV, or −17 for Ga 4s and Ga 4p. A shell may have gaps between its marks, so its centre is a mean and needn't be a level. Weight in a distant band can pull a mark far out, and the centre too.", "Densities of states are of both spins, and are converged to about 5%, except beside narrow peaks and in dips. Those at the Fermi level are averaged over about 0.1 eV, so beside a steep edge they take in its tail.", "The rest of the states lies in shells that aren't named, such as most elements' outer s, or in no orbital, as between the atoms. Most metals' empty p shells aren't projected on, so their neighbours' counts and shares take in part of that weight."], "values": {"filled_shells": {"Pd 4d": {"electrons_per_atom": 9.3, "centre_eV": -3.38, "lower_mark_eV": -5.3, "upper_mark_eV": -1.6}, "Ga 4s": {"electrons_per_atom": 1.0, "centre_eV": -7.64, "lower_mark_eV": -9.7, "upper_mark_eV": -2.7}, "Ga 4p": {"electrons_per_atom": 2.1, "centre_eV": -4.23, "lower_mark_eV": -8.0, "upper_mark_eV": -0.7}}, "states_at_the_fermi_level_per_eV_per_atom": 0.31, "mean_states_per_eV_per_atom_in_ranges_from_the_fermi_level": {"−1.5 to 0 eV": 0.43, "−0.3 to 0 eV": 0.33, "0 to 0.3 eV": 0.3, "0 to 1.5 eV": 0.31}, "shares_at_the_fermi_level_percent": {"Pd 4d": 44, "Ga 4p": 36, "Ga 4s": 9, "the rest": 11}, "states_at_the_fermi_level_per_eV_per_atom_of_its_element": {"Pd 4d": 0.23, "Ga 4s": 0.069, "Ga 4p": 0.28}}, "structure": {"cell": {"a": 3.084, "c": 15.299}, "sites": [["Pd", "2a", 0, 0, 0], ["Pd", "4e", 0, 0, 0.1889], ["Ga", "4e", 0, 0, 0.3964]], "relaxed_in": "r²SCAN", "starting_structure": "a calculated one from the Alexandria database"}, "ground_state": {"method": "r²SCAN", "program": "our DFT code", "energy_above_hull_meV_per_atom": 65, "magnetic_order": "none"}, "notes_on_the_results": {"notes": ["Within 1.5 eV of the Fermi level the density of states, per eV and atom and averaged over about 0.1 eV, is highest (0.67) at the lower end of that range. Within 1.5 eV of the Fermi level it is lowest (0.25) at the upper end of that range."]}, "run_times": {"this_property": ["Our DFT code, r²SCAN single point with density of states (5 atoms, 12×12×12 k-mesh, 22×22×22 k-mesh for the density of states): 12 s on 16 vCPUs (AMD EPYC)."]}}